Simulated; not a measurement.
{"formula": "TiFeCoAl", "space_group": "F-43m", "property": "Seebeck coefficient against doping and temperature", "of": {"carriers": "holes"}, "method": {"name": "Boltzmann equation at a constant relaxation time, on HSE06's bands with spin–orbit coupling", "program": "The DFT code and BoltzTraP2 26.3.1", "known_error": "In our tests on 16 doped crystals with gaps under 1 eV in r²SCAN, it missed 66 measured coefficients by 20 μV/K in the median, and nine in ten by under 70. Our tests had bands that were fitted to HSE06's levels at fewer k-points."}, "notes": ["In an intermetallic compound of a transition metal, HSE06 can make the gap far too wide.", "Each mass is that of one parabolic band with as many holes and the same conductivity or Seebeck coefficient.", "While one sign of carrier conducts, the coefficient depends on how the relaxation time changes with energy, and not on its length. The second set of values has scattering in proportion to the density of states, which in doped crystals missed measurements by more, nearly always falling short, and sometimes had the wrong sign.", "Doping only moves the Fermi level in the static crystal's bands, which is crude at 10²¹ per cm³. Phonon drag and polarons are left out, and whether the crystal can be so doped or so heated isn't calculated.", "The remaining notes are on the crystal's structure and ground state.", "In an intermetallic compound, boride, carbide or silicide of a transition metal, the gap in r²SCAN can be too wide as well as too narrow."], "caution": "Some of these results are doubtful; see the notes after them.", "values": {"net_doping_per_cm3": [1e+18, 1e+19, 1e+20, 1e+21], "seebeck_coefficient_microvolt_per_K": {"300 K": [548, 351, 168, 49], "600 K": [644, 446, 254, 102], "900 K": [703, 511, 317, 152]}, "seebeck_coefficient_with_scattering_by_density_of_states_microvolt_per_K": {"300 K": [472, 281, 121, 20], "600 K": [579, 382, 194, 45], "900 K": [633, 437, 243, 73]}, "conductivity_over_relaxation_time_1e18_per_ohm_m_s": {"300 K": [0.036, 0.36, 3.5, 30], "600 K": [0.033, 0.33, 3.3, 29], "900 K": [0.031, 0.3, 3.0, 27]}, "undoped_seebeck_coefficient_microvolt_per_K": {"900 K": 208}, "undoped_seebeck_coefficient_with_scattering_by_density_of_states_microvolt_per_K": {"900 K": 708}, "undoped_conductivity_over_relaxation_time_1e18_per_ohm_m_s": {"900 K": 0.0034}, "undoped_carriers_of_each_sign_per_cm3": {"900 K": 7.2e+16}, "fermi_level_below_the_valence_band_top_eV": {"300 K": [-0.09, -0.03, 0.05, 0.22], "600 K": [-0.25, -0.13, 0.0, 0.2], "900 K": [-0.43, -0.25, -0.07, 0.17]}, "conductivity_mass_in_electron_masses": {"300 K": [0.79, 0.79, 0.8, 0.95], "600 K": [0.85, 0.85, 0.86, 0.99], "900 K": [0.93, 0.93, 0.94, 1.1]}, "seebeck_mass_in_electron_masses": {"300 K": [1.5, 1.5, 1.6, 1.6], "600 K": [1.6, 1.6, 1.6, 1.8], "900 K": [1.8, 1.8, 1.8, 2.1]}, "highest_power_factor_over_relaxation_time_1e10_W_per_m_K2_s": {"300 K": 10, "600 K": 30, "900 K": 62}, "doping_at_that_power_factor_per_cm3": {"300 K": 2e+20, "600 K": 1e+21, "900 K": 1e+21}, "seebeck_coefficient_at_that_power_factor_microvolt_per_K": {"300 K": 137, "600 K": 102, "900 K": 152}, "gap_of_these_bands_eV": 1.43}, "structure": {"cell": {"a": 5.761}, "sites": [["Ti", "4a", 0, 0, 0], ["Fe", "4c", 0.25, 0.25, 0.25], ["Co", "4d", 0.75, 0.75, 0.75], ["Al", "4b", 0.5, 0.5, 0.5]], "relaxed_in": "r²SCAN", "starting_structure": "a calculated one from the Materials Project"}, "ground_state": {"method": "r²SCAN", "program": "dft", "energy_above_hull_meV_per_atom": 0, "magnetic_order": "none"}, "notes_on_the_results": {"notes": ["HSE06's levels were calculated at every k-point. A rough fit to them, from r²SCAN's bands, served only to choose the first of those k-points.", "The bands have a gap of 1.43 eV, against a gap of 0.42 eV in r²SCAN with spin–orbit coupling.", "Within 0.3 eV of their top, the valence bands have maxima at Γ (one valley) and at Γ (one valley, shared by 2 bands, 0.02 eV lower).", "The sums count the calculated bands' states within 1.2 eV of the band edges, with BoltzTraP2's limit on the Fermi function's argument (fd._FD_XMAX) set to 60. For the second set, our script finds the mean squared velocity at each energy in bins of 0.005 meV, on up to eight randomly shifted k-meshes.", "BoltzTraP2 interpolated the bands from 163 k-points that symmetry leaves distinct, and misses further points near the edges by about 1 meV. As a check, the sums were repeated with those further points in the interpolation, with other random shifts. That changes the given tables of Seebeck coefficients and conductivities by 1% or less, with a coefficient's size taken as at least 86 μV/K and at most 500.", "The undoped values hang on the gap, and the coefficient above all on the assumption that electrons and holes have the same relaxation time. At 900 K they hold only for a perfect crystal, since a real one's defects can outnumber so few carriers. At 300 and 600 K so few carriers cross the gap that they aren't given.", "The highest power factor is sought among the dopings of 10¹⁷ to 10²¹ per cm³ that give the coefficient the carriers' own sign, and leave the Fermi level within 0.5 eV of the gap. At 600 and 900 K it is still rising at one of those limits."]}, "run_times": {"this_property": ["r²SCAN+SOC single point with band energies, 6 runs (4 atoms, 7×7×7 k-mesh): from 7 s (bands at 35 k-points) to 19 s (bands at 95 k-points) on 4 vCPUs, summing to 66 s.", "Gaussian-process model of a hybrid's correction to the bands, 4 runs: 2 to 4 s each on 4 vCPUs (Intel Xeon), summing to 11 s.", "HSE06+SOC single point with band energies, 3 runs (4 atoms, 5×5×5 k-mesh, light settings): from 26 s (bands at 20 k-points) to 31 s (bands at 28 k-points) on 16 vCPUs (AMD EPYC), summing to 85 s.", "HSE06+SOC single point with band energies, 2 runs (4 atoms, 5×5×5 k-mesh, light settings): 39 s (bands at 7 k-points) and 6.2 min (bands at 218 k-points) on 16 vCPUs (Intel Xeon).", "BoltzTraP2, band interpolation and Boltzmann transport, 2 runs (4 atoms, 12 bands): 22 s (163 irreducible k-points) and 23 s (191 irreducible k-points) on 4 vCPUs (AMD EPYC).", "BoltzTraP2, band interpolation and search for valleys (4 atoms, 12 bands, 163 irreducible k-points): 8 s on 4 vCPUs (AMD EPYC).", "Together these used 2.3 vCPU-hours."]}}